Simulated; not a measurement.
{"material": "amorphous Zr₅₉Ta₄₁ oxide", "family": "amorphous high-κ oxides", "design": {"base": "Ta", "second": "Zr", "second_percent": 59, "third": null, "third_percent": 0, "fourth": null, "fourth_percent": 0, "nitrogen": 0}, "nominal_atomic_percent": {"O": 68.8, "Ta": 12.79, "Zr": 18.41}, "method": "One cell of this glass, which learned potentials quenched from the melt and DFT then relaxed. One cell's values scatter about the glass's. Springs kept the hot anions from pairing. So fast a quench leaves more disorder than a real glass has, and the composition may really crystallise or unmix. VASP then calculated the cells in r²SCAN+rVV10 at one k-point, without spin. A cell counts as relaxed if no force is over 0.15 eV/Å. A learned potential proposes how the ions follow a strain or a field, and directions in which it slides are pinned. That can leave one cell's modulus a fifth too high. The moduli are Voigt's averages, an upper bound. Neighbours are counted within 1.32 times the cation's usual distance to its three nearest anions, and their means are over the cations. The mean bond length averages each kind of bond's median. The formation energy is from the elements' crystals and molecules, whose runs had their own cutoff and k-meshes, with no correction. The electrons' responses are plain r²SCAN's. The spectrum is of independent electrons on a finer mesh, with the empty bands raised by HSE06's shift. Tauc's line is fitted where α is 30,000 to 200,000 per cm, and no gap is given where it ends well below the cells' lowest transitions. The index is at 633 nm, from ε∞ in a finite field, with that spectrum's dispersion.", "check_against_measurements": {"summary": "Against measurements on dense films and bulk glasses of oxides and oxynitrides, this method's mean error, and its root-mean-square error in a change, were: density 1% low and 5% (45 cases); Young's modulus 18% low and 21% (29 cases); index 1% high and 3% (34 cases); dielectric constant κ 3% low and 37% (76 cases); Tauc gap 13% low and 23% (31 cases, and 1 with no value). Over amorphous materials of all sorts, they were 1% high and 2% for 50 bond lengths, and 1% high and 13% for 53 coordination numbers. No formation energy or thermal conductivity was compared.", "properties": {"density": {"bar": "met", "least_change_taken_as_resolved": "12%"}, "Young's modulus": {"bar": "missed, with an error in a change of 21% (23% among films), against a bar of 11% and 64% for predicting no change", "least_change_taken_as_resolved": "26%"}, "refractive index": {"bar": "missed, with an error in a change of 4.1% among films, against a bar of 3.5% and 19% for predicting no change", "least_change_taken_as_resolved": "7%"}, "dielectric constant κ": {"bar": "missed, with an error in a change of 37% (45% among films), against a bar of 15% and 90% for predicting no change", "least_change_taken_as_resolved": "57%"}, "Tauc gap": {"bar": "missed, with an error in a change of 23%, against a bar of 9% and 39% for predicting no change", "least_change_taken_as_resolved": "26%"}, "mean bond length": {"bar": "missed, with an error in a change of 2.7% among films, against a bar of 2% and 22% for predicting no change", "least_change_taken_as_resolved": "4%"}, "mean coordination number": {"bar": "missed, with an error in a change of 13% (15% among films), against a bar of 10% and 69% for predicting no change", "least_change_taken_as_resolved": "17%"}}}, "known_limit": "In the comparison with measurements, five of nine films with much La or Zr had a calculated κ of 1.6 to 1.8 times the measured one, though two of LaLuO₃ had a third too little. So a rise in κ that comes from adding either may not be real.", "atoms_in_the_cell": {"O": 66, "Ta": 12, "Zr": 18}, "density_g_per_cm3": 6.491, "youngs_modulus_gpa": 132.949, "mean_coordination": 6.233, "mean_bond_length_angstrom": 2.074, "formation_energy_ev_per_atom": -3.379, "static_dielectric_constant": 20.044, "refractive_index": 2.152, "tauc_gap_ev": 4.911, "bulk_modulus_gpa": 112.072, "shear_modulus_gpa": 51.044, "electronic_dielectric_constant": 4.459, "hse06_gap_between_levels_at_gamma_ev": 4.614, "failures": [], "structure_from_the_learned_potential": {"cubic_cell_side_angstrom": 10.778, "positions_angstrom": {"O": [[0.71, 3.712, 1.037], [10.013, 4.8, 10.293], [0.727, 1.759, 2.859], [1.131, 1.117, 6.738], [3.257, 7.424, 8.012], [7.711, 3.004, 0.296], [7.636, 8.343, 9.656], [10.357, 10.731, 4.332], [2.035, 10.158, 8.805], [9.468, 0.271, 7.146], [9.022, 1.749, 2.022], [10.298, 2.417, 5.234], [7.223, 6.514, 3.91], [6.837, 0.004, 8.979], [5.938, 1.713, 1.793], [7.093, 10.211, 6.362], [10.207, 6.652, 4.663], [4.441, 6.898, 3.126], [4.516, 9.93, 7.298], [3.53, 7.978, 5.696], [8.514, 8.525, 3.079], [2.239, 7.306, 10.683], [7.537, 2.003, 6.674], [4.596, 5.34, 8.412], [2.412, 4.964, 9.763], [10.142, 9.801, 9.154], [3.298, 5.441, 5.285], [0.135, 5.442, 6.77], [5.639, 4.586, 5.592], [4.861, 10.754, 10.7], [5.35, 9.367, 4.035], [8.024, 6.381, 1.101], [9.207, 7.362, 8.029], [4.345, 2.56, 10.523], [7.613, 5.194, 8.842], [2.3, 10.06, 0.424], [6.124, 8.353, 1.37], [6.253, 2.703, 8.642], [4.853, 8.199, 9.792], [4.155, 1.279, 8.474], [2.498, 5.237, 1.661], [1.944, 2.113, 9.27], [2.518, 2.216, 4.441], [6.542, 4.447, 2.609], [5.004, 1.862, 5.623], [8.924, 8.577, 5.969], [1.965, 7.574, 3.514], [0.945, 8.386, 6.963], [0.132, 6.401, 1.788], [10.649, 9.629, 1.344], [7.707, 0.023, 3.866], [7.485, 2.721, 4.227], [10.665, 7.13, 10.136], [2.597, 1.581, 1.121], [3.125, 3.454, 6.903], [6.196, 7.449, 6.201], [2.168, 10.441, 3.169], [0.119, 1.071, 0.015], [9.07, 4.654, 3.503], [4.96, 5.877, 0.324], [3.907, 3.954, 3.332], [8.427, 4.551, 6.117], [9.566, 2.45, 8.919], [2.428, 10.167, 5.498], [7.492, 10.595, 0.704], [1.289, 4.551, 3.83]], "Ta": [[10.35, 7.257, 6.504], [1.176, 0.308, 1.701], [3.145, 0.803, 10.088], [7.328, 2.711, 2.282], [6.226, 9.289, 10.558], [0.933, 5.592, 0.283], [2.87, 9.172, 7.161], [2.792, 5.945, 3.457], [7.277, 4.672, 4.61], [1.155, 0.845, 4.881], [3.945, 3.322, 5.229], [3.805, 6.593, 9.78]], "Zr": [[2.221, 3.187, 2.412], [0.163, 0.872, 8.472], [6.034, 6.397, 1.901], [8.7, 1.023, 5.33], [7.078, 8.732, 4.806], [9.855, 2.776, 0.226], [8.74, 10.344, 2.232], [8.417, 9.41, 7.871], [3.447, 8.981, 3.976], [5.804, 0.864, 7.247], [4.6, 6.417, 6.57], [10.492, 4.44, 5.057], [0.777, 8.913, 10.289], [8.024, 3.476, 7.98], [8.666, 6.442, 9.873], [6.184, 1.628, 10.408], [3.582, 3.487, 8.835], [9.264, 6.646, 2.834]]}}, "structure_relaxed_by_dft": {"cubic_cell_side_angstrom": 10.76, "positions_angstrom": {"O": [[0.718, 3.689, 1.02], [9.983, 4.782, 10.274], [0.724, 1.764, 2.85], [1.132, 1.096, 6.715], [3.259, 7.42, 8.004], [7.67, 3.004, 0.314], [7.639, 8.341, 9.652], [10.337, 10.7, 4.283], [2.047, 10.151, 8.795], [9.448, 0.28, 7.131], [9.004, 1.733, 2.015], [10.301, 2.399, 5.208], [7.206, 6.511, 3.901], [6.817, 0.011, 8.975], [5.88, 1.706, 1.8], [7.094, 10.204, 6.346], [10.193, 6.626, 4.663], [4.413, 6.911, 3.107], [4.525, 9.927, 7.305], [3.545, 7.976, 5.691], [8.503, 8.506, 3.078], [2.239, 7.288, 10.686], [7.532, 2.008, 6.668], [4.582, 5.323, 8.394], [2.399, 4.957, 9.736], [10.134, 9.782, 9.128], [3.302, 5.435, 5.268], [0.152, 5.43, 6.781], [5.634, 4.565, 5.592], [4.829, 10.734, 10.689], [5.356, 9.344, 4.037], [8.017, 6.37, 1.104], [9.177, 7.346, 8.009], [4.306, 2.578, 10.528], [7.582, 5.196, 8.82], [2.278, 10.026, 0.439], [6.135, 8.347, 1.376], [6.238, 2.726, 8.626], [4.862, 8.177, 9.781], [4.177, 1.3, 8.49], [2.491, 5.222, 1.651], [1.933, 2.105, 9.246], [2.531, 2.198, 4.411], [6.534, 4.437, 2.619], [5.006, 1.86, 5.607], [8.924, 8.568, 5.954], [1.936, 7.57, 3.541], [0.954, 8.383, 6.961], [0.148, 6.396, 1.78], [10.606, 9.59, 1.336], [7.682, 0.036, 3.858], [7.491, 2.716, 4.226], [10.656, 7.099, 10.09], [2.585, 1.553, 1.13], [3.096, 3.437, 6.874], [6.205, 7.437, 6.213], [2.146, 10.418, 3.169], [0.122, 1.059, 0.018], [9.06, 4.65, 3.498], [4.949, 5.854, 0.333], [3.912, 3.969, 3.32], [8.429, 4.548, 6.103], [9.55, 2.446, 8.913], [2.452, 10.159, 5.482], [7.466, 10.595, 0.708], [1.293, 4.535, 3.829]], "Ta": [[10.341, 7.249, 6.495], [1.14, 0.294, 1.703], [3.119, 0.795, 10.089], [7.29, 2.687, 2.28], [6.224, 9.291, 10.538], [0.938, 5.571, 0.266], [2.873, 9.172, 7.148], [2.768, 5.937, 3.447], [7.266, 4.668, 4.597], [1.157, 0.835, 4.848], [3.941, 3.317, 5.21], [3.801, 6.583, 9.76]], "Zr": [[2.236, 3.18, 2.394], [0.17, 0.877, 8.447], [6.022, 6.396, 1.9], [8.68, 1.027, 5.323], [7.074, 8.708, 4.802], [9.829, 2.767, 0.234], [8.717, 10.321, 2.237], [8.401, 9.399, 7.86], [3.445, 8.964, 3.948], [5.791, 0.865, 7.232], [4.6, 6.408, 6.562], [10.484, 4.431, 5.065], [0.774, 8.882, 10.264], [8.017, 3.482, 7.961], [8.648, 6.43, 9.852], [6.136, 1.646, 10.382], [3.58, 3.473, 8.804], [9.263, 6.636, 2.818]]}}, "run_times": ["melt and quench on the learned potential PET-MAD-S 1.6 (with VASP's single points, to correct its pressure), 6 runs (96 to 103 atoms): 2,937 to 6,650 s each on 4 vCPUs (AMD EPYC, Intel Xeon).", "r²SCAN+rVV10 relaxation in VASP, 6 runs (96 to 103 atoms): 240 to 2,525 s each on 16 vCPUs (AMD EPYC, Intel Xeon).", "r²SCAN response to a field in VASP, 4 runs (96 to 103 atoms): 1,001 to 2,463 s each on 16 vCPUs (AMD EPYC, Intel Xeon).", "r²SCAN+rVV10 force constants in VASP, 4 runs (96 to 103 atoms): 382 to 660 s each on 16 vCPUs (AMD EPYC, Intel Xeon).", "r²SCAN+rVV10 elastic constants in VASP, 6 runs (96 to 103 atoms): 502 to 1,195 s each on 16 vCPUs (AMD EPYC, Intel Xeon).", "HSE06 levels in VASP, 4 runs (96 to 103 atoms): 176 to 323 s each on 16 vCPUs (AMD EPYC, Intel Xeon).", "r²SCAN optical spectrum in VASP, 4 runs (96 to 103 atoms): 475 to 921 s each on 16 vCPUs (AMD EPYC, Intel Xeon)."]}